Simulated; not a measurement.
{"formula": "CsAg3VS4", "space_group": "P-43m", "property": "band gap", "method": {"name": "HSE06, without phonons or spin–orbit coupling", "program": "dft", "known_error": "In our tests on 44 magnetic insulators of 3d metals, HSE06 missed the measured gap, mostly an edge of absorption, by 0.7 eV on average, and was usually too wide."}, "notes": ["Whether the gap is direct is judged in the zone of the magnetic cell, which is twice as large as the crystal's primitive cell and folds its bands.", "HSE06 can open a false gap in a magnetic chalcogenide, pnictide or intermetallic compound of V, Cr, Fe, Co or Ni that is really a metal, or make a real gap far too wide: in one of our tests three times the measured one.", "The remaining notes are on the crystal's structure and ground state.", "r²SCAN+rVV10 can give a metal moments that are too large, or that the real one lacks, and can choose the wrong order."], "caution": "The crystal's structure or ground state is in some doubt; see the notes after the results.", "structure": {"cell": {"a": 6.256}, "sites": [["Cs", "1a", 0, 0, 0], ["Ag", "3c", 0, 0.5, 0.5], ["V", "1b", 0.5, 0.5, 0.5], ["S", "4e", 0.2942, 0.2942, 0.2942]], "relaxed_in": "r²SCAN+rVV10", "starting_structure": "a calculated one from the Open Quantum Materials Database"}, "values": {"band_gap_eV": 1.61, "gap_type": "indirect", "least_direct_gap_eV": 1.86}, "ground_state": {"method": "r²SCAN+rVV10", "program": "dft", "energy_above_hull_meV_per_atom": 104, "band_gap_eV": 0.0, "magnetic_order": "antiferromagnetic", "kind_of_order_is_decided_in_this_method": false}, "notes_on_the_results": {"notes": ["The structure was relaxed as a metal's, since r²SCAN+rVV10 leaves it no gap.", "The remaining notes are on the crystal's structure and ground state.", "The magnetic order is undecided, since the lowest states are too close to rank with confidence.", "In its magnetic order, a distortion strains the crystal by up to 1.8%, which is averaged out in the structure that is given.", "The ground state's bands, in r²SCAN+rVV10, touch or overlap only slightly, and that functional can close a real gap."]}, "run_times": {"this_property": ["HSE06 single point with band energies (18 atoms, 75 k-points, bands at 5 k-points, spin-polarised): 51 s on 32 vCPUs (AMD EPYC)."]}}